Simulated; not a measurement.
{"formula": "Hf5In3", "space_group": "P4/mmm", "property": "electric field gradients and quadrupole couplings", "method": {"name": "r²SCAN", "program": "dft", "known_error": "In our tests on 74 crystals, 83 quadrupole couplings of various elements lay typically 10% from the measured ones, and within 25% four times in five, though small ones can be far off."}, "notes": ["The gradients are for atoms at rest. Vzz is the tensor's principal value of largest size. A coupling is the size of eQVzz/h, for the isotope's tabulated quadrupole moment Q (Stone, IAEA, INDC(NDS)-0833, 2021). A site's number counts its element's sites in the structure's order.", "Spin–orbit coupling is left out, which can move the gradients at and beside Hf and In. In our tests it moved some heavy elements' by next to nothing, and Bi's in Bi₂Se₃ by over half."], "caution": "Some of these results are doubtful; see the notes after them.", "structure": {"cell": {"a": 3.114, "c": 18.023}, "sites": [["Hf", "1a", 0, 0, 0], ["Hf", "2g", 0, 0, 0.2503], ["Hf", "2h", 0.5, 0.5, 0.3701], ["In", "1b", 0, 0, 0.5], ["In", "2h", 0.5, 0.5, 0.1218]], "relaxed_in": "r²SCAN", "starting_structure": "a calculated one from the Alexandria database"}, "values": {"sites": {"Hf1": {"Vzz_1e21_V_per_m2": 15.8, "asymmetry": 0.0, "isotope": "177Hf", "quadrupole_coupling_size_MHz": 1285, "highest_NQR_line_MHz": 275}, "Hf2": {"Vzz_1e21_V_per_m2": 4.03, "asymmetry": 0.0, "isotope": "177Hf", "quadrupole_coupling_size_MHz": 329, "highest_NQR_line_MHz": 70.4}, "Hf3": {"Vzz_1e21_V_per_m2": 2.81, "asymmetry": 0.0, "isotope": "177Hf", "quadrupole_coupling_size_MHz": 229, "highest_NQR_line_MHz": 49.1}, "In1": {"Vzz_1e21_V_per_m2": -11.7, "asymmetry": 0.0, "Vzz_axis": "along c", "isotope": "115In", "quadrupole_coupling_size_MHz": 218, "highest_NQR_line_MHz": 36.4}, "In2": {"Vzz_1e21_V_per_m2": -12.1, "asymmetry": 0.0, "Vzz_axis": "along c", "isotope": "115In", "quadrupole_coupling_size_MHz": 225, "highest_NQR_line_MHz": 37.5}}}, "ground_state": {"method": "r²SCAN", "program": "dft", "energy_above_hull_meV_per_atom": 0, "magnetic_order": "none"}, "notes_on_the_results": {"notes": ["By Löwdin's projections, In1's p orbital along the axis of Vzz holds 0.97 electrons, and the two across it 0.74 each on average; In2's p orbital along the axis of Vzz holds 0.96 electrons, and the two across it 0.74 each on average. These counts move charge from anions to cations, so they compare only between sites with like neighbours, and to about 0.03 electron. In our tests such counts followed large changes of a gradient, but not always those of about 10%.", "At Hf1, Hf2 and Hf3, a coarser mesh of k-points may change the gradient by up to a quarter, or by 0.04 × 10²¹ V/m² where it is small.", "The remaining notes are on the crystal's structure and ground state.", "Learned potentials relaxed some other structures of this formula and put them higher, and DFT didn't calculate them, so one may still be lower."]}, "run_times": {"this_property": ["r²SCAN single point with electric field gradients (8 atoms, 2,166 k-points): 15 s on 16 vCPUs (AMD EPYC).", "r²SCAN single point with electric field gradients (8 atoms, 1,200 k-points): 44 s on 4 vCPUs (AMD EPYC).", "r²SCAN single point (8 atoms, 484 k-points): 30 s on 4 vCPUs (AMD EPYC).", "Together these used 8.9 vCPU-minutes."]}}